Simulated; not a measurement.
{"material": "amorphous SiO₂/largely crystalline HfO₂ with an oxide layer of 75% Sc and 25% C", "family": "dipole layers between amorphous silica and largely crystalline hafnia", "design": {"dopant": "Sc", "codopant": "C", "share": 25}, "added_cations_1e14_per_cm2": {"C": 1.81, "Sc": 5.44}, "method": "Learned potentials made this structure. NEP89 quenched the two films, and PET-MAD relaxed them, and then, with every mass set to 25 u, melted the middle of the stack at 5000 K, held it at 3200 K for 4.5 ps, cooled it to 1400 K in 9 ps and then to 100 K, and relaxed it. r²SCAN at 500 eV (PAW, Γ point, dipole correction) then relaxed it for up to 12 steps, towards 0.12 eV/Å. Atoms tagged 0 stayed where the potentials put them, and those tagged 2 moved as one body. The undoped stacks' and crystalline oxides' values were calculated beforehand in the DFT code, with the same PAW files. A threshold shift is the vacuum step of a blank, which is the same stack with a layer of HfO₂, less this stack's. In trials with C alone, no chain of bonds joined the silica to the hafnia in 12 of 16 cells. The shift of such a cell is that of two separate faces with the oxide between them, and not of a bonded gate stack. About half of the carbon was free CO₂.", "check_against_measurements": "This method missed its check: for six elements, differences between mean shifts were 0.32 V off, where 0.25 was allowed and predicting no change gives 0.44. That supports a large change's direction, and not its size. The other quantities are unchecked. No measured shift was compared for C. Measured with Sc alone, in other stacks: −0.05 V for a whole film of its oxide, with fixed charge taken out (Adachi et al., ECS Transactions 11(4), 157, 2007).", "limits": "There is no silicon channel, gate metal or fixed charge, and the layer was put at the interface by hand. The potentials have no explicit long-range electrostatics. PET-MAD's energies favour large dipoles more than r²SCAN's do, so it probably exaggerates differences between layers. The slab's free faces can set its gap. The melt's height is fixed by an assumed volume for each oxide, which the added thickness mostly repeats.", "note": "This is one small glass. Its step scatters from glass to glass by 0.6 to 1.2 V, depending on the layer, so only the mean of many is a prediction. A state's shares are as the DFT code divides it among the atoms, and another division would give other shares.", "zero_of_the_shifts": "The blank only adds HfO₂ to HfO₂, which should shift nothing, yet its vacuum step lies 0.26 ± 0.05 V from that of the stack with no layer, for an unknown cause. So the zero of these shifts is unsure by about that much, and those from the blank were mostly more negative than the measured ones. This layer's mean shift is negative from the blank and positive from the stack with no layer, so the calculation doesn't show which way it moves a threshold.", "threshold_shift_of_all_cells_V": {"mean": -0.112, "standard_error": 0.085, "cells": 128, "mean_from_the_stack_with_no_layer": 0.152}, "r2SCAN": {"vacuum_step_hafnia_less_silica_eV": -1.75, "slab_gap_eV": 4.052, "highest_filled_state_shares": {"O": 0.95, "Si": 0.04, "Hf": 0.0, "C": 0.0, "Sc": 0.01}, "lowest_empty_state_shares": {"O": 0.4, "Si": 0.0, "Hf": 0.59, "C": 0.0, "Sc": 0.01}, "threshold_shift_V": -0.079, "largest_force_left_eV_per_angstrom": 0.13, "dopants": {"C": {"effective_coordination_number": 2.96, "oxygen_bond_angstrom": 1.277, "share_of_its_oxygens_on_Si": 0.17, "share_of_its_oxygens_on_Hf": 0.33}, "Sc": {"effective_coordination_number": 4.53, "oxygen_bond_angstrom": 2.049, "share_of_its_oxygens_on_Si": 0.46, "share_of_its_oxygens_on_Hf": 0.46}}, "Si_O_Si_bridges": 41, "oxygens_on_one_Si": 14, "O_O_bonds": 0}, "structure_from_the_learned_potentials": {"cell_angstrom": [10.5, 10.5, 29.0], "elements": "O O Si O O Si O O O O Si Si O Si O O Si Si Si O Si O O O Si Si O O O O Si Si O O O O Si O O O O O Si O Si Si O Si O O O O Si O O O O O O O O Si O Si Si Si O O Si O O O O O Hf O O O O O O Hf Hf Hf Hf O Hf Hf O O O O O O O Hf O Hf O O O O O O Hf O Hf Hf O O Hf O Hf O O O O O Hf Hf Hf O O Hf O O O Hf O O O Hf Hf O O Hf O O O O Hf Hf O O O O O O C Sc Sc Sc O O Sc O C O O Sc O O Sc O O", "tags": "100111001101111001110010100101000110100000010100001100010110011111110101211221212111122111112222212112211222112221221111111122221112212212112222111111111111111111111", "positions_angstrom": [[10.062, 4.634, 11.231], [4.109, 6.675, 7.369], [1.584, 4.051, 7.892], [8.854, 9.041, 12.26], [7.332, 4.953, 10.995], [1.128, 4.968, 10.974], [2.352, 7.379, 5.616], [8.678, 5.124, 7.509], [3.219, 2.429, 9.742], [8.666, 3.305, 9.539], [1.629, 8.667, 6.336], [8.62, 3.973, 11.003], [9.802, 9.144, 14.684], [1.475, 9.195, 9.424], [5.785, 1.1, 12.943], [1.655, 8.47, 7.962], [7.398, 9.168, 8.425], [0.871, 9.362, 14.884], [9.186, 9.74, 10.819], [2.209, 3.987, 11.805], [3.836, 0.393, 6.194], [2.869, 3.189, 7.424], [1.299, 9.226, 16.471], [0.127, 3.354, 7.728], [2.393, 4.098, 16.687], [7.943, 5.652, 6.145], [7.91, 9.407, 5.325], [10.443, 9.114, 10.005], [6.96, 10.434, 7.505], [2.495, 8.626, 10.495], [5.672, 6.67, 7.788], [6.789, 10.482, 5.884], [5.194, 10.15, 5.644], [1.921, 0.264, 9.274], [3.976, 9.7, 12.847], [5.534, 3.272, 6.55], [8.533, 9.652, 13.764], [0.074, 8.82, 5.848], [6.182, 8.06, 8.484], [6.534, 6.389, 6.457], [7.602, 4.289, 5.273], [2.514, 9.981, 5.942], [3.943, 3.288, 6.194], [4.463, 0.35, 10.482], [9.007, 8.393, 6.051], [4.516, 0.555, 12.126], [3.984, 0.674, 7.799], [2.973, 6.073, 6.363], [8.116, 2.613, 7.176], [3.692, 1.853, 5.44], [0.264, 2.257, 12.96], [1.582, 4.574, 9.456], [9.042, 3.619, 8.023], [3.614, 4.779, 5.54], [7.008, 1.477, 5.24], [5.439, 6.67, 10.833], [8.846, 6.849, 5.498], [1.306, 6.431, 11.527], [8.329, 2.897, 12.166], [8.65, 8.45, 7.649], [5.913, 5.393, 8.757], [3.423, 0.872, 9.31], [9.509, 0.789, 11.146], [9.356, 1.676, 12.511], [3.451, 3.183, 11.131], [5.872, 5.171, 10.361], [1.779, 8.113, 14.317], [4.812, 4.074, 10.947], [7.038, 2.917, 6.01], [7.857, 9.604, 9.892], [1.665, 5.462, 7.114], [3.518, 1.971, 12.276], [0.573, 5.863, 23.754], [1.3, 4.174, 17.972], [2.765, 4.035, 19.661], [8.213, 7.604, 21.745], [5.493, 0.609, 21.94], [3.653, 3.655, 17.695], [8.258, 2.353, 23.7], [4.071, 0.584, 18.03], [0.568, 2.363, 23.759], [5.422, 9.371, 18.453], [2.685, 7.566, 19.612], [2.782, 7.59, 16.221], [5.521, 6.01, 18.357], [0.566, 9.366, 23.76], [6.966, 4.104, 23.327], [8.04, 7.688, 19.625], [9.373, 9.361, 20.06], [6.61, 0.433, 18.043], [6.911, 5.966, 19.854], [9.359, 2.337, 20.11], [8.213, 4.102, 21.742], [8.258, 9.349, 23.706], [5.492, 4.109, 21.937], [1.715, 7.614, 23.331], [0.243, 0.611, 21.943], [2.724, 0.673, 19.59], [2.963, 7.62, 21.744], [6.265, 4.148, 18.377], [1.635, 9.357, 19.586], [8.213, 0.601, 21.747], [5.492, 7.612, 21.939], [1.514, 2.42, 19.922], [5.527, 2.254, 18.08], [0.241, 7.614, 21.944], [4.377, 2.36, 22.226], [6.964, 7.604, 23.33], [4.087, 2.392, 20.016], [5.624, 5.536, 16.342], [1.713, 0.614, 23.334], [8.262, 5.848, 23.7], [9.629, 2.358, 22.228], [4.012, 9.288, 15.928], [5.816, 2.357, 23.754], [3.009, 9.365, 23.704], [5.986, 7.627, 12.739], [6.085, 2.378, 16.23], [7.865, 4.086, 19.66], [0.064, 5.86, 18.562], [0.051, 2.353, 18.488], [9.327, 4.119, 18.209], [6.591, 7.723, 18.051], [8.006, 0.547, 19.602], [2.964, 4.112, 21.741], [3.014, 5.864, 23.695], [3.011, 2.367, 23.703], [9.631, 5.858, 22.228], [9.468, 7.565, 18.146], [1.523, 0.972, 17.893], [4.115, 5.78, 19.911], [9.627, 9.361, 22.232], [6.962, 0.604, 23.331], [6.893, 2.263, 19.72], [5.82, 5.858, 23.751], [4.381, 5.861, 22.222], [4.534, 6.916, 15.026], [0.243, 4.109, 21.943], [1.56, 5.801, 19.967], [4.114, 9.349, 20.044], [1.718, 4.111, 23.329], [4.376, 9.361, 22.23], [5.816, 9.357, 23.758], [2.964, 0.618, 21.748], [1.501, 0.306, 14.532], [6.816, 9.347, 19.954], [3.742, 1.69, 14.964], [4.987, 4.764, 14.373], [5.133, 7.026, 12.067], [5.268, 8.877, 14.262], [5.438, 2.5, 14.454], [2.364, 7.869, 12.237], [9.455, 0.654, 18.128], [1.706, 3.084, 15.672], [1.948, 2.198, 13.866], [8.675, 0.769, 13.665], [5.05, 5.697, 15.217], [7.158, 9.264, 14.468], [1.521, 7.225, 17.914], [2.865, 0.472, 16.248], [3.968, 6.745, 12.456], [9.36, 5.885, 20.141], [0.107, 9.376, 18.277], [2.589, 5.575, 16.116], [4.02, 7.609, 18.008]]}, "structure_after_r2SCAN": {"cell_angstrom": [10.5, 10.5, 29.0], "elements": "O O Si O O Si O O O O Si Si O Si O O Si Si Si O Si O O O Si Si O O O O Si Si O O O O Si O O O O O Si O Si Si O Si O O O O Si O O O O O O O O Si O Si Si Si O O Si O O O O O Hf O O O O O O Hf Hf Hf Hf O Hf Hf O O O O O O O Hf O Hf O O O O O O Hf O Hf Hf O O Hf O Hf O O O O O Hf Hf Hf O O Hf O O O Hf O O O Hf Hf O O Hf O O O O Hf Hf O O O O O O C Sc Sc Sc O O Sc O C O O Sc O O Sc O O", "tags": "100111001101111001110010100101000110100000010100001100010110011111110101211221212111122111112222212112211222112221221111111122221112212212112222111111111111111111111", "positions_angstrom": [[10.158, 4.534, 11.262], [4.109, 6.675, 7.369], [1.584, 4.051, 7.892], [8.972, 8.989, 12.269], [7.426, 4.888, 11.005], [1.229, 4.862, 11.011], [2.352, 7.379, 5.616], [8.678, 5.124, 7.509], [3.358, 2.382, 9.749], [8.712, 3.267, 9.543], [1.629, 8.667, 6.336], [8.707, 3.901, 11.02], [10.077, 9.091, 14.642], [1.524, 9.141, 9.438], [5.848, 0.591, 13.023], [1.655, 8.47, 7.962], [7.398, 9.168, 8.425], [1.15, 9.278, 14.834], [9.242, 9.691, 10.819], [2.314, 3.838, 11.808], [3.836, 0.393, 6.194], [2.869, 3.189, 7.424], [1.645, 9.15, 16.397], [0.127, 3.354, 7.728], [2.724, 3.96, 16.572], [7.943, 5.652, 6.145], [7.91, 9.407, 5.325], [10.5, 9.059, 10.022], [6.96, 10.434, 7.505], [2.57, 8.468, 10.412], [5.672, 6.67, 7.788], [6.789, 10.482, 5.884], [5.194, 10.15, 5.644], [1.979, 0.219, 9.375], [3.831, 9.615, 12.74], [5.534, 3.272, 6.55], [8.752, 9.575, 13.795], [0.074, 8.82, 5.848], [6.182, 8.06, 8.484], [6.534, 6.389, 6.457], [7.602, 4.289, 5.273], [2.514, 9.981, 5.942], [3.943, 3.288, 6.194], [4.556, 0.253, 10.429], [9.007, 8.393, 6.051], [4.543, 0.388, 12.063], [3.984, 0.674, 7.799], [2.973, 6.073, 6.363], [8.116, 2.613, 7.176], [3.692, 1.853, 5.44], [0.399, 2.181, 12.954], [1.645, 4.522, 9.47], [9.042, 3.619, 8.023], [3.614, 4.779, 5.54], [7.008, 1.477, 5.24], [5.718, 6.718, 10.809], [8.846, 6.849, 5.498], [1.459, 6.291, 11.623], [8.42, 2.821, 12.192], [8.65, 8.45, 7.649], [5.913, 5.393, 8.757], [3.476, 0.822, 9.315], [9.584, 0.739, 11.149], [9.481, 1.611, 12.523], [3.612, 3.147, 11.119], [5.985, 5.18, 10.354], [2.006, 7.995, 14.271], [4.905, 4.111, 10.94], [7.038, 2.917, 6.01], [7.903, 9.58, 9.894], [1.665, 5.462, 7.114], [3.822, 1.942, 12.261], [0.964, 5.703, 23.611], [1.686, 4.037, 17.897], [3.142, 3.891, 19.531], [8.605, 7.444, 21.602], [5.884, 0.449, 21.797], [4.006, 3.49, 17.539], [8.649, 2.192, 23.556], [4.456, 0.42, 17.905], [0.959, 2.203, 23.616], [5.812, 9.215, 18.309], [3.079, 7.425, 19.467], [3.138, 7.46, 16.069], [5.9, 5.846, 18.191], [0.957, 9.206, 23.617], [7.357, 3.943, 23.184], [8.404, 7.519, 19.486], [9.755, 9.192, 19.931], [7.0, 0.283, 17.896], [7.282, 5.795, 19.706], [9.74, 2.184, 19.97], [8.605, 3.941, 21.598], [8.649, 9.189, 23.562], [5.884, 3.948, 21.794], [2.107, 7.454, 23.188], [0.634, 0.451, 21.8], [3.112, 0.538, 19.46], [3.355, 7.46, 21.601], [6.669, 3.986, 18.2], [2.034, 9.229, 19.448], [8.605, 0.44, 21.604], [5.884, 7.452, 21.796], [1.89, 2.277, 19.817], [5.902, 2.094, 17.948], [0.632, 7.453, 21.801], [4.769, 2.199, 22.083], [7.355, 7.444, 23.187], [4.48, 2.25, 19.868], [5.972, 5.404, 16.183], [2.105, 0.453, 23.191], [8.654, 5.688, 23.557], [10.02, 2.198, 22.085], [4.318, 9.205, 15.781], [6.208, 2.197, 23.611], [3.4, 9.205, 23.561], [6.089, 7.931, 12.578], [6.383, 2.206, 16.064], [8.251, 3.93, 19.507], [0.448, 5.714, 18.432], [0.438, 2.211, 18.352], [9.712, 3.969, 18.064], [6.971, 7.559, 17.922], [8.398, 0.396, 19.454], [3.356, 3.952, 21.598], [3.405, 5.704, 23.552], [3.402, 2.207, 23.56], [10.022, 5.698, 22.085], [9.829, 7.402, 18.018], [1.94, 0.899, 17.772], [4.498, 5.624, 19.751], [10.018, 9.2, 22.088], [7.354, 0.444, 23.188], [7.276, 2.106, 19.576], [6.212, 5.697, 23.608], [4.772, 5.7, 22.079], [4.811, 6.766, 14.907], [0.634, 3.948, 21.8], [1.937, 5.666, 19.844], [4.514, 9.181, 19.91], [2.11, 3.951, 23.186], [4.768, 9.201, 22.086], [6.207, 9.197, 23.614], [3.355, 0.458, 21.604], [1.754, 0.227, 14.466], [7.205, 9.198, 19.808], [3.963, 1.661, 14.892], [5.238, 4.616, 14.254], [5.327, 7.15, 11.984], [5.534, 9.176, 14.106], [5.667, 2.386, 14.347], [2.54, 7.797, 12.198], [9.868, 0.489, 18.008], [1.9, 2.995, 15.602], [2.125, 2.132, 13.8], [8.821, 0.703, 13.689], [5.336, 5.572, 15.084], [7.431, 9.146, 14.567], [1.877, 7.122, 17.801], [3.165, 0.372, 16.158], [4.204, 6.743, 12.384], [9.74, 5.722, 20.002], [0.473, 9.178, 18.175], [2.902, 5.444, 16.026], [4.397, 7.476, 17.854]]}, "run_times": ["melt and quench of 2 cells with the learned potential PET-MAD, 64 runs (165 atoms): 2,082 to 5,912 s each on 4 vCPUs (AMD EPYC, Intel Xeon).", "r²SCAN relaxation, 128 runs (165 atoms): 123 to 1,053 s each on 16 vCPUs (AMD EPYC, Intel Xeon).", "HSE06 single point, 4 runs (165 atoms): 531 to 640 s each on 16 vCPUs (AMD EPYC, Intel Xeon)."]}